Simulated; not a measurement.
{"formula": "Mn3RhPd12", "space_group": "P4/mmm", "property": "relaxed structure and formation energy", "method": {"name": "r²SCAN", "program": "dft", "known_error": "On magnetic metals in our tests, it missed measured formation enthalpies by 0.08 eV per atom and volumes by 2% on average. Its competing phases and elements may have used any of our builds. Put on one zero, their energies agreed within 0.13 meV per atom in nine of ten, but about one magnetic run in fifty ended in another state."}, "notes": ["A learned potential took the relaxation's first steps, and DFT finished it. No distortion of lower symmetry was looked for, except any that an order of spins or orbitals brings, so the crystal may be unstable against one.", "The hull is built from a list of measured and predicted phases of these elements, in the same method. Most of those were relaxed by a learned potential and then loosely by DFT, which in a few left the potential's cell as it was.", "In our tests the cohesive energies of 22 transition metals missed by 0.4 eV per atom on average, and a compound carries its elements' errors in proportion.", "The states at the Fermi level are averaged over about 0.1 eV.", "A label such as Mn1 counts that element's sites, in the structure's order.", "Our list of phases has no other structure of this formula, so none was compared.", "The calculation leaves out spin–orbit coupling, which is strong on Rh, and can change or remove the moments, and with them the order and any gap.", "r²SCAN can give a metal moments that are too large, or that the real one lacks, and can choose the wrong order."], "structure": {"cell": {"a": 3.895, "c": 15.647}, "sites": [["Mn", "1a", 0, 0, 0], ["Mn", "2g", 0, 0, 0.2487], ["Rh", "1b", 0, 0, 0.5], ["Pd", "1c", 0.5, 0.5, 0], ["Pd", "1d", 0.5, 0.5, 0.5], ["Pd", "2h", 0.5, 0.5, 0.2503], ["Pd", "4i", 0, 0.5, 0.125], ["Pd", "4i", 0, 0.5, 0.3754]], "relaxed_in": "r²SCAN", "before_relaxation": {"source": "a calculated one from the Alexandria database", "space_group": "P4/mmm", "cell": {"a": 3.924, "c": 15.689}, "sites": [["Mn", "1a", 0, 0, 0], ["Mn", "2g", 0, 0, 0.2493], ["Rh", "1b", 0, 0, 0.5], ["Pd", "1c", 0.5, 0.5, 0], ["Pd", "1d", 0.5, 0.5, 0.5], ["Pd", "2h", 0.5, 0.5, 0.2498], ["Pd", "4i", 0, 0.5, 0.1248], ["Pd", "4i", 0, 0.5, 0.3745]]}}, "values": {"formation_energy_eV_per_atom": -0.255, "energy_above_hull_meV_per_atom": 29, "cohesive_energy_eV_per_atom": 4.28, "band_gap_eV": 0.0, "states_at_fermi_level_per_eV_per_atom": 0.78, "unenhanced_sommerfeld_coefficient_mJ_per_K2_per_mol_of_atoms": 1.84, "density_g_per_cm3": 10.81, "volume_Å3_per_atom": 14.83, "magnetic_order": "ferromagnetic", "kind_of_order_is_decided_in_this_method": true, "net_moment_μB_per_formula_unit": 17.69, "dimensions_of_bonding": 3, "is_polar": false, "nearest_neighbours_Å": {"Mn–Pd": 2.75, "Pd–Pd": 2.75, "Rh–Pd": 2.75}, "neighbours": {"Mn1 and Mn2": "12 Pd at 2.75 to 2.78 Å [cuboctahedron]", "Rh": "12 Pd (4 at 2.75 and 8 at 2.76 Å) [cuboctahedron]", "Pd1, Pd3 and Pd4": "4 Mn at 2.75 to 2.76 Å and 8 Pd at 2.75 to 2.76 Å [cuboctahedron]", "Pd2": "4 Rh at 2.75 Å and 8 Pd at 2.76 Å [cuboctahedron]", "Pd5": "8 Pd (4 at 2.75 and 4 at 2.76 Å), 2 Rh at 2.76 Å and 2 Mn at 2.78 Å [cuboctahedron]"}, "shortest_distances_of_other_pairs_Å": {"Mn–Mn": 3.89, "Rh–Rh": 3.89, "Mn–Rh": 3.93}, "lowest_mixture_of_other_formulas": [{"formula": "Mn3Pd11", "space_group": "Cmmm", "share_of_atoms": 0.656, "formation_energy_eV_per_atom": -0.321, "structure_is_from": "our own calculations"}, {"formula": "MnPd5", "space_group": "Cmmm", "share_of_atoms": 0.281, "formation_energy_eV_per_atom": -0.261, "structure_is_by_analogy": true}, {"formula": "Rh", "share_of_atoms": 0.062}], "energy_above_that_mixture_meV_per_atom": 29}, "notes_on_the_results": {"notes": ["The formation energy is relative to antiferromagnetic δ-Mn (lower in r²SCAN than its usual form), fcc Rh and fcc Pd (ferromagnetic in r²SCAN, unlike the real metal; the moments lower that metal by about 10 meV per Pd atom)."]}, "run_times": {"relaxation_and_ground_state": ["The learned potential PET-OMat, first guess at the structure, which DFT may not use (16 atoms): 13 s on 4 vCPUs (AMD EPYC).", "r²SCAN single point, 5 runs (16 atoms, spin-polarised): from 36 s (32 k-points) to 71 s (200 k-points, light settings) on 4 vCPUs (Intel Xeon), summing to 5.0 min.", "r²SCAN single point, 16 runs (spin-polarised): from 10 s (16 atoms, 256 k-points, light settings) to 2.8 min (64 atoms, 64 k-points, light settings) on 16 vCPUs, summing to 16 min.", "r²SCAN relaxation (16 atoms, 196 k-points, spin-polarised, 4 steps): 13 s on 16 vCPUs (AMD EPYC).", "r²SCAN single point with band energies (16 atoms, 1,152 k-points, bands at 111 k-points, spin-polarised): 36 s on 16 vCPUs (AMD EPYC).", "Together these used 4.8 vCPU-hours."]}}